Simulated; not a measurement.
{"formula": "La6Rh2IrN", "space_group": "R3", "property": "electric field gradients and quadrupole couplings", "method": {"name": "r²SCAN", "program": "dft", "known_error": "These runs use's own PAW data, which differ from the ground state's."}, "notes": ["The gradients are for atoms at rest. Vzz is the tensor's principal value of largest size. A coupling is the size of eQVzz/h, for the isotope's tabulated quadrupole moment Q (Stone, IAEA, INDC(NDS)-0833, 2021). A site's number counts its element's sites in the structure's order.", "Spin–orbit coupling is left out, which can move the gradients at and beside Ir. In our tests it moved some heavy elements' by next to nothing, and Bi's in Bi₂Se₃ by over half."], "structure": {"cell": {"a": 7.049, "c": 19.371}, "sites": [["La", "9b", 0.0117, 0.7048, 0], ["La", "9b", 0.035, 0.3496, 0.505], ["Rh", "3a", 0, 0, 0.1032], ["Rh", "3a", 0, 0, 0.5887], ["Ir", "3a", 0, 0, 0.4142], ["N", "3a", 0, 0, 0.9104]], "relaxed_in": "r²SCAN", "starting_structure": "a calculated one from the Alexandria database"}, "values": {"sites": {"La1": {"Vzz_1e21_V_per_m2": -11.0, "asymmetry": 0.73, "isotope": "139La", "quadrupole_coupling_size_MHz": 54.6, "highest_NQR_line_MHz": 11.0}, "La2": {"Vzz_1e21_V_per_m2": -21.7, "asymmetry": 0.29, "isotope": "139La", "quadrupole_coupling_size_MHz": 108, "highest_NQR_line_MHz": 23.0}, "Rh1": {"Vzz_1e21_V_per_m2": -2.43, "asymmetry": 0.0}, "Rh2": {"Vzz_1e21_V_per_m2": -6.09, "asymmetry": 0.0}, "Ir": {"Vzz_1e21_V_per_m2": -10.5, "asymmetry": 0.0, "Vzz_axis": "along c", "isotope": "191Ir", "quadrupole_coupling_size_MHz": 208, "highest_NQR_line_MHz": 104}, "N": {"Vzz_1e21_V_per_m2": -0.18, "asymmetry": 0.0, "isotope": "14N", "quadrupole_coupling_size_MHz": 0.089, "highest_NQR_line_MHz": 0.067}}}, "ground_state": {"method": "r²SCAN", "program": "dft", "energy_above_hull_meV_per_atom": 93, "magnetic_order": "none"}, "notes_on_the_results": {"notes": ["By Löwdin's projections in the DFT code, Ir's d orbitals hold 8.14 electrons, and dxy + dx²−y² − (dxz + dyz)/2 − dz² is +0.05, with z along the axis of Vzz. These counts move charge from anions to cations, so they compare only between sites with like neighbours, and to about 0.03 electron. A positive imbalance makes Vzz more positive, but uneven p orbitals, which aren't counted, often outweigh it.", "The gradient at Ir is less sure than the known error says.", "At La1, La2, Rh1, Rh2 and N, a coarser mesh of k-points may change the gradient by up to a quarter, or by 0.04 × 10²¹ V/m² where it is small."]}, "run_times": {"this_property": ["r²SCAN single point with electric field gradients (10 atoms, 12×12×12 k-mesh): 2.2 min on 16 vCPUs (Intel Xeon).", "r²SCAN single point with electric field gradients on a coarser k-mesh as a check (10 atoms, 9×9×9 k-mesh): 4.3 min on 4 vCPUs (Intel Xeon).", "r²SCAN single point (10 atoms, 7×7×7 k-mesh): 21 s on 16 vCPUs (AMD EPYC).", "Together these used 59 vCPU-minutes."]}}